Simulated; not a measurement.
{"formula": "KPbCl3", "space_group": "Cmcm", "property": "Bader charges", "method": {"name": "r²SCAN+rVV10, with Bader's analysis of the density", "program": "our DFT code", "known_error": "In our tests on over 100 crystals, our DFT code's and VASP's mean charges of an element differed by 0.01 e in the median, and by about 0.3 e at most, in perchlorates, where our DFT code's match a calculation with all the electrons."}, "notes": ["A Bader charge is not an oxidation state: in a salt it's usually smaller, and in an alloy it also counts how the atoms share the space.", "Our own script averages the atoms' charges, and gives any maximum of the density on a bond between two like atoms of a non-metal or metalloid to those atoms.", "The values leave out spin–orbit coupling.", "The remaining notes are on the crystal's structure and ground state.", "Without spin–orbit coupling, the gap in r²SCAN+rVV10 of a halide of Tl or Pb is typically about 10% too narrow.", "With spin–orbit coupling a gap in r²SCAN+rVV10 is usually too narrow, so it needn't be nearer the real one than the gap without."], "structure": {"cell": {"a": 4.179, "b": 13.52, "c": 10.459}, "sites": [["K", "4c", 0, 0.2496, 0.25], ["Pb", "4a", 0, 0, 0], ["Cl", "4c", 0, 0.9173, 0.25], ["Cl", "8f", 0, 0.3583, 0.561]], "relaxed_in": "r²SCAN+rVV10", "starting_structure": "a calculated one from the Open Quantum Materials Database"}, "values": {"mean_charges_e": {"K": 0.87, "Pb": 1.32, "Cl": -0.73}, "mean_basin_volumes_Å3": {"K": 21.1, "Pb": 24.0, "Cl": 34.2}}, "ground_state": {"method": "r²SCAN+rVV10", "program": "our DFT code", "energy_above_hull_meV_per_atom": 26, "magnetic_order": "none"}, "run_times": {"this_property": ["Our DFT code, r²SCAN+rVV10 single point with Bader charges (10 atoms, 144 k-points): 33 s on 4 vCPUs (Intel Xeon)."]}}